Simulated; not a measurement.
{"formula": "LaCoTeO6", "space_group": "P312", "property": "Raman spectrum", "method": {"name": "harmonic modes at Γ, from force constants and Born charges by perturbation theory in r²SCAN+U, and Raman tensors by perturbation theory in r²SCAN, with Placzek's formula for a powder's areas at 532 nm and 300 K, off resonance", "program": "The DFT code, with our own scripts for the modes, their symmetries and their areas", "known_error": "In our tests on 40 insulators, half of 110 measured Raman lines were met within 1.4%, and nine in ten within 7%; the line of largest area was the one that is measured strongest in 8 of 10 crystals (whose spectra we took from memory), and no efficiency was set against a measured one."}, "notes": ["Strongest means of largest area. Widths aren't calculated, and a narrow line may stand taller.", "Only a few kinds of bond are examined in naming a mode's motion, so it may also stretch others.", "Stability away from Γ wasn't calculated.", "The values leave out spin–orbit coupling.", "The remaining notes are on the crystal's structure and ground state.", "In a compound of low-spin Fe, Co or Ni without moments, the gap in r²SCAN+U can be too wide as well as too narrow."], "caution": "Some of these results are doubtful; see the notes after them.", "values": {"lines_allowed_by_symmetry": 11, "strongest_line_cm-1": 721, "strongest_line_percent_of_area": 59, "strongest_line_efficiency_1e-9_per_cm_per_sr": 370, "total_efficiency_1e-9_per_cm_per_sr": 630, "lines": [{"frequency_cm-1": 119, "symmetry": "E", "area_percent_of_strongest": "<1", "kinetic_energy_and_motion": "La 66%"}, {"frequency_cm-1": 243, "symmetry": "E", "area_percent_of_strongest": 13, "kinetic_energy_and_motion": "O 97%"}, {"frequency_cm-1": 329, "symmetry": "E", "area_percent_of_strongest": 2, "kinetic_energy_and_motion": "O 76%, Te 23%"}, {"frequency_cm-1": 353, "symmetry": "A1", "area_percent_of_strongest": 1, "kinetic_energy_and_motion": "O 100%"}, {"frequency_cm-1": 376, "symmetry": "E", "area_percent_of_strongest": 12, "kinetic_energy_and_motion": "Co 50%, O 28%, Te 22%"}, {"frequency_cm-1": 495, "symmetry": "E", "area_percent_of_strongest": 5, "kinetic_energy_and_motion": "O 71%, Co 26%; stretches Co–O"}, {"frequency_cm-1": 524, "symmetry": "E", "area_percent_of_strongest": 11, "kinetic_energy_and_motion": "O 98%; stretches Co–O"}, {"frequency_cm-1": 581, "symmetry": "E", "area_percent_of_strongest": "<1", "kinetic_energy_and_motion": "O 98%; stretches Te–O"}, {"frequency_cm-1": 598, "symmetry": "A1", "area_percent_of_strongest": 4, "kinetic_energy_and_motion": "O 100%; stretches Co–O"}, {"frequency_cm-1": 685, "symmetry": "E", "area_percent_of_strongest": 21, "kinetic_energy_and_motion": "O 95%; stretches Te–O"}, {"frequency_cm-1": 721, "symmetry": "A1", "area_percent_of_strongest": 100, "kinetic_energy_and_motion": "O 100%; stretches Te–O"}], "optical_modes_by_where_symmetry_allows_them": {"Raman": "3A1", "infrared": "5A2", "Raman and infrared": "8E"}, "mean_electronic_permittivity": 4.28}, "structure": {"cell": {"a": 5.055, "c": 5.265}, "sites": [["La", "1a", 0, 0, 0], ["Co", "1d", "1/3", "2/3", 0.5], ["Te", "1f", "2/3", "1/3", 0.5], ["O", "6l", 0.0017, 0.3734, 0.7042]], "relaxed_in": "r²SCAN+U (U = 2.3 eV on Co)", "starting_structure": "a calculated one from the Alexandria database"}, "ground_state": {"method": "r²SCAN+U", "program": "dft", "energy_above_hull_meV_per_atom": 0, "magnetic_order": "none"}, "notes_on_the_results": {"notes": ["In the vibration at 721 cm⁻¹, with the largest move of an atom taken as 0.1 Å, the first-order changes of length include +0.03 Å for Co–O (1.92 Å long), +0.09 Å for Te–O (1.93 Å long) and −0.09 Å for La–O (2.44 Å long).", "With a least direct gap of only 2.31 eV in r²SCAN, the Raman strengths are rough, and in our test a gap of 1.2 eV gave ZnO the wrong strongest line. They grow fast as a gap narrows, so any error in the gap shows in them, and a laser of 2.33 eV that is near the real gap, or above it, gives other strengths, by resonance.", "Polar modes are given at their transverse frequencies, with only the Raman area that is scattered within about 15 cm⁻¹ of those. Their longitudinal and oblique waves scatter at other frequencies, up to 731 cm⁻¹, and are left out of the lines, the total and the shares."]}, "run_times": {"this_property": ["r²SCAN+U DFPT Γ-point phonons, permittivity and Born charges with their ground state (9 atoms, 96 k-points, further k-points of its own for the field's response): 19 s on 16 vCPUs (AMD EPYC).", "r²SCAN DFPT Raman tensors and χ⁽²⁾ with their ground state (9 atoms, 3×3×3 k-mesh, 4×4×4 k-mesh for the density and further k-points of its own for the field's response): 54 s on 16 vCPUs (Intel Xeon).", "r²SCAN single point, 2 runs (9 atoms): 7 s (96 k-points) and 14 s (448 k-points) on 4 vCPUs (AMD EPYC).", "r²SCAN single point with band energies, 3 runs (9 atoms, 448 k-points): from 23 s (bands at 42 k-points) to 28 s (bands at 66 k-points) on 4 vCPUs (Intel Xeon), summing to 75 s.", "Together these used 26 vCPU-minutes."]}}